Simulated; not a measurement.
{"formula": "BaMgAuSn2", "space_group": "I-4m2", "property": "plasma frequency and Fermi velocity", "method": {"name": "r²SCAN", "program": "The DFT code and BoltzTraP2 26.3.1", "known_error": "In our tests on 28 metals, its plasma frequencies missed the measured ones by 13% in the median and were mostly too high, most of all in the magnets Fe and FeSn, at 1.7 and 2.6 times the measured."}, "notes": ["BoltzTraP2 interpolated the bands from 338 irreducible k-points. The sums over the Fermi surface are at 300 K, without spin–orbit coupling. The plasma frequency is Drude's, unscreened. All electrons are taken to have one mean free path λ, which isn't calculated. Correlations that make electrons heavier are left out."], "structure": {"cell": {"a": 4.759, "c": 12.123}, "sites": [["Ba", "2a", 0, 0, 0], ["Mg", "2c", 0, 0.5, 0.25], ["Au", "2d", 0, 0.5, 0.75], ["Sn", "4e", 0, 0, 0.3802]], "relaxed_in": "r²SCAN", "starting_structure": "a calculated one from the Alexandria database"}, "values": {"plasma_frequency_eV": 4.14, "rms_fermi_velocity_1e5_m_per_s": 8.42, "resistivity_times_mean_free_path_1e-16_ohm_m2": 24.6, "lowest_plasma_frequency_eV": 3.88, "highest_plasma_frequency_eV": 4.27, "resistivity_times_mean_free_path_along_best_axis_1e-16_ohm_m2": 23.3, "resistivity_times_mean_free_path_along_worst_axis_1e-16_ohm_m2": 27.5}, "ground_state": {"method": "r²SCAN", "program": "dft", "energy_above_hull_meV_per_atom": 54, "magnetic_order": "none"}, "notes_on_the_results": {"notes": ["The plasma frequency is 4.27 eV in the ab plane and 3.88 along c, with a root mean square of 4.14. On their own k-mesh, these sums have 0.25 states per eV and atom at the Fermi level.", "The resistivity times λ is 23.3 × 10⁻¹⁶ Ω m² in the ab plane and 27.5 along c, with a harmonic mean of 24.6."]}, "run_times": {"this_property": ["r²SCAN single point with band energies, 2 runs (5 atoms, 400 k-points): 18 s (bands at 60 k-points) and 28 s (bands at 153 k-points) on 4 vCPUs (Intel Xeon).", "r²SCAN single point with band energies, 3 runs (5 atoms, 400 k-points): from 6 s (bands at 338 k-points) to 14 s (bands at 320 k-points) on 16 vCPUs, summing to 29 s.", "BoltzTraP2, band interpolation and Boltzmann transport, 3 runs (5 atoms, 3 bands): from 6 s (60 irreducible k-points) to 6 s (338 irreducible k-points) on 4 vCPUs (AMD EPYC), summing to 18 s.", "Together these used 12 vCPU-minutes."]}}